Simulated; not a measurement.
{"formula": "TlLuBeS3", "space_group": "Cmcm", "property": "spin–orbit splittings at the band edges", "method": {"name": "r²SCAN with spin–orbit coupling", "program": "dft", "known_error": "In our tests on 11 semiconductors with no atom heavier than tellurium, r²SCAN's split-off energies were typically 5% under the measured ones (in Carrier and Wei, arXiv:cond-mat/0403409), while its gaps are usually too narrow, and its spin splittings have had only one test against measurement (Sakano et al., arXiv:1205.3005)."}, "notes": ["The bands, and so the gap, were made self-consistent with spin–orbit coupling, with no atom moved.", "The crystal has an inversion, which with time reversal keeps every level twofold, so no band's spins are split.", "Coordinates of k are in the reciprocal axes of the conventional cell.", "The remaining notes are on the crystal's structure and ground state.", "The gap in r²SCAN is typically 20 to 30% too narrow, by our tests.", "With spin–orbit coupling a gap in r²SCAN is usually too narrow, so it needn't be nearer the real one than the gap without."], "values": {"r²SCAN_gap_without_the_coupling_eV": 2.67, "r²SCAN_gap_with_the_coupling_eV": 2.34, "valence_top_at": "zone-boundary point k = (0, 1, 0)", "conduction_bottom_at": "near k = (0.53, 0, 0.5)", "valence_spin_splitting_meV": 0, "valence_spin_splitting_coefficient_α_eV_Å": 0, "conduction_spin_splitting_meV": 0, "conduction_spin_splitting_coefficient_α_eV_Å": 0}, "structure": {"cell": {"a": 3.772, "b": 14.336, "c": 10.195}, "sites": [["Tl", "4c", 0, 0.2533, 0.25], ["Lu", "4a", 0, 0, 0], ["Be", "4c", 0, 0.5387, 0.25], ["S", "4c", 0, 0.9487, 0.25], ["S", "8f", 0, 0.3823, 0.5776]], "relaxed_in": "r²SCAN", "starting_structure": "a calculated one from the Open Quantum Materials Database"}, "ground_state": {"method": "r²SCAN", "program": "dft", "energy_above_hull_meV_per_atom": 60, "magnetic_order": "none"}, "notes_on_the_results": {"notes": ["Without the coupling, neither edge is a threefold level that lies clear of the other bands, so no split-off energy is given."]}, "run_times": {"this_property": ["r²SCAN+SOC single point with band energies (12 atoms, 48 k-points, with a search for the band edges over many further k-points): 20 s on 16 vCPUs (Intel Xeon)."]}}